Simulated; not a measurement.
{"formula": "Au2NbAl", "space_group": "P4/mmm", "property": "Bader charges", "method": {"name": "r²SCAN, with Bader's analysis of the density", "program": "our DFT code", "known_error": "In our tests on over 100 crystals, our DFT code's and VASP's mean charges of an element differed by 0.01 e in the median, and by about 0.3 e at most, in perchlorates, where our DFT code's match a calculation with all the electrons."}, "notes": ["A Bader charge is not an oxidation state: in a salt it's usually smaller, and in an alloy it also counts how the atoms share the space.", "Our own script averages the atoms' charges, and gives any maximum of the density on a bond between two like atoms of a non-metal or metalloid to those atoms.", "Electrons between the atoms, as in an electride, count as an atom's unless the density has a maximum there.", "The values leave out spin–orbit coupling."], "values": {"mean_charges_e": {"Au": -1.46, "Nb": 1.08, "Al": 1.84}, "mean_basin_volumes_Å3": {"Au": 22.5, "Nb": 15.0, "Al": 6.8}}, "structure": {"cell": {"a": 3.008, "c": 7.368}, "sites": [["Au", "2g", 0, 0, 0.2716], ["Nb", "1c", 0.5, 0.5, 0], ["Al", "1d", 0.5, 0.5, 0.5]], "relaxed_in": "r²SCAN", "starting_structure": "a calculated one from the Alexandria database"}, "ground_state": {"method": "r²SCAN", "program": "our DFT code", "energy_above_hull_meV_per_atom": 63, "magnetic_order": "none"}, "run_times": {"this_property": ["Our DFT code, r²SCAN single point with Bader charges (4 atoms, 3,072 k-points): 14 s on 4 vCPUs (AMD EPYC)."]}}